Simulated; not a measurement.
{"formula": "Zr5Ru4Pt", "space_group": "P4/mmm", "property": "plasma frequency and Fermi velocity", "method": {"name": "r²SCAN", "program": "The DFT code and BoltzTraP2 26.3.1", "known_error": "In our tests on 28 metals, its plasma frequencies missed the measured ones by 13% in the median and were mostly too high, most of all in the magnets Fe and FeSn, at 1.7 and 2.6 times the measured."}, "notes": ["BoltzTraP2 interpolated the bands from 1965 irreducible k-points. The sums over the Fermi surface are at 300 K, without spin–orbit coupling. The plasma frequency is Drude's, unscreened. All electrons are taken to have one mean free path λ, which isn't calculated. Correlations that make electrons heavier are left out."], "structure": {"cell": {"a": 3.26, "c": 16.548}, "sites": [["Zr", "1a", 0, 0, 0], ["Zr", "2g", 0, 0, 0.1974], ["Zr", "2g", 0, 0, 0.3953], ["Ru", "2h", 0.5, 0.5, 0.0987], ["Ru", "2h", 0.5, 0.5, 0.2962], ["Pt", "1d", 0.5, 0.5, 0.5]], "relaxed_in": "r²SCAN", "starting_structure": "a calculated one from the Alexandria database"}, "values": {"plasma_frequency_eV": 4.39, "rms_fermi_velocity_1e5_m_per_s": 4.52, "resistivity_times_mean_free_path_1e-16_ohm_m2": 12.8, "lowest_plasma_frequency_eV": 4.28, "highest_plasma_frequency_eV": 4.58, "resistivity_times_mean_free_path_along_best_axis_1e-16_ohm_m2": 10.8, "resistivity_times_mean_free_path_along_worst_axis_1e-16_ohm_m2": 14.2}, "ground_state": {"method": "r²SCAN", "program": "dft", "energy_above_hull_meV_per_atom": 65, "magnetic_order": "none"}, "notes_on_the_results": {"notes": ["The plasma frequency is 4.28 eV in the ab plane and 4.58 along c, with a root mean square of 4.39. On their own k-mesh, these sums have 0.63 states per eV and atom at the Fermi level.", "The resistivity times λ is 14.2 × 10⁻¹⁶ Ω m² in the ab plane and 10.8 along c, with a harmonic mean of 12.8."]}, "run_times": {"this_property": ["r²SCAN single point with band energies (10 atoms, 288 k-points, bands at 56 k-points): 14 s on 4 vCPUs (Intel Xeon).", "r²SCAN single point with band energies, 9 runs (10 atoms, 288 k-points): from 9 s (bands at 128 k-points) to 24 s (bands at 982 k-points) on 16 vCPUs (AMD EPYC), summing to 2.8 min.", "BoltzTraP2, band interpolation and Boltzmann transport, 5 runs (10 atoms, 10 bands): from 4 s (56 irreducible k-points) to 28 s (1,965 irreducible k-points) on 4 vCPUs (AMD EPYC), summing to 54 s.", "Together these used 49 vCPU-minutes."]}}